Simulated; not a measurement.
{"formula": "Hf8Co3Cu", "space_group": "C222", "property": "orbital make-up of the electronic states", "method": {"name": "r²SCAN, with Löwdin's projections of the states", "program": "our DFT code", "known_error": "In our tests on 61 crystals, our DFT code and VASP agreed within 0.05 eV on a centre and 1 point on a share nine times in ten, but another choice of orbitals often changes a share by 10 to 60% of itself, and typically moves a centre by 0.1 eV, or by 0.3 for an early metal's d and 0.7 for a metal's p."}, "notes": ["Our DFT code projects the states on free atoms' orbitals, made orthogonal by Löwdin's method, and our own script averages over energy, so counts and shares are approximate.", "A shell's centre is the mean energy of the middle 80% of its filled states, over all its element's atoms, and its marks are the means around their 10% and 90% points. Its count includes its share of the bonds, so a formally empty shell has one too.", "Energies are from the Fermi level, and states are counted down to −12 eV, or −17 for Hf 5d. A shell may have gaps between its marks, so its centre is a mean and needn't be a level. Weight in a distant band can pull a mark far out, and the centre too.", "Densities of states are of both spins, and are converged to about 5%, except beside narrow peaks and in dips. Those at the Fermi level are averaged over about 0.1 eV, so beside a steep edge they take in its tail.", "The rest of the states lies in shells that aren't named, such as most elements' outer s, or in no orbital, as between the atoms. Most metals' empty p shells aren't projected on, so their neighbours' counts and shares take in part of that weight.", "These states are calculated without spin–orbit coupling, which would split Hf 5d.", "The remaining notes are on the crystal's structure and ground state.", "r²SCAN puts the magnetic metals Cr, Fe and Co too low in energy beside many of their compounds, so one that has been made can seem unstable, most of all where that element is among its competing phases.", "r²SCAN can give a metal moments that are too large, or that the real one lacks, and can choose the wrong order."], "structure": {"cell": {"a": 5.481, "b": 8.921, "c": 8.88}, "sites": [["Hf", "4k", 0.25, 0.25, 0.5785], ["Hf", "4k", 0.25, 0.25, 0.9235], ["Hf", "8l", 0.2482, 0.4224, 0.2431], ["Co", "2a", 0, 0, 0], ["Co", "2b", 0, 0.5, 0], ["Co", "2c", 0.5, 0, 0.5], ["Cu", "2d", 0, 0, 0.5]], "relaxed_in": "r²SCAN", "starting_structure": "a calculated one, made by putting other elements into a structure from the Materials Project or the Crystallography Open Database and relaxing it with the learned potential PET-OMat"}, "values": {"filled_shells": {"Hf 5d": {"electrons_per_atom": 3.1, "centre_eV": -1.87, "lower_mark_eV": -4.1, "upper_mark_eV": -0.4}, "Co 3d": {"electrons_per_atom": 7.9, "centre_eV": -2.17, "lower_mark_eV": -3.3, "upper_mark_eV": -1.0}, "Cu 3d": {"electrons_per_atom": 9.6, "centre_eV": -4.04, "lower_mark_eV": -4.4, "upper_mark_eV": -2.9}}, "states_at_the_fermi_level_per_eV_per_atom": 0.78, "mean_states_per_eV_per_atom_in_ranges_from_the_fermi_level": {"−1.5 to 0 eV": 1.04, "−0.3 to 0 eV": 0.78, "0 to 0.3 eV": 0.82, "0 to 1.5 eV": 1.01}, "shares_at_the_fermi_level_percent": {"Hf 5d": 67, "Co 3d": 19, "Cu 3d": 1, "the rest": 13}, "states_at_the_fermi_level_per_eV_per_atom_of_its_element": {"Hf 5d": 0.78, "Co 3d": 0.6, "Cu 3d": 0.13}}, "ground_state": {"method": "r²SCAN", "program": "our DFT code", "energy_above_hull_meV_per_atom": 74, "magnetic_order": "ferrimagnetic"}, "notes_on_the_results": {"notes": ["Within 1.5 eV of the Fermi level the density of states, per eV and atom and averaged over about 0.1 eV, is highest (1.44) at the lower end of that range. Within 1.5 eV of the Fermi level it is lowest (0.60) at the upper end of that range."]}, "run_times": {"this_property": ["Our DFT code, r²SCAN single point with density of states (12 atoms, 256 k-points, 1,568-point k-mesh for the density of states, spin-polarised): 9.5 min on 16 vCPUs (Intel Xeon)."]}}